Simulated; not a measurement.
{"material": "amorphous SiO₂/largely crystalline HfO₂ with an oxide layer of 50% Ba and 50% Ga", "family": "dipole layers between amorphous silica and largely crystalline hafnia", "design": {"dopant": "Ga", "codopant": "Ba", "share": 50}, "added_cations_1e14_per_cm2": {"Ba": 3.63, "Ga": 3.63}, "method": "Learned potentials made this structure. NEP89 quenched the two films, and PET-MAD relaxed them, and then, with every mass set to 25 u, melted the middle of the stack at 5000 K, held it at 3200 K for 4.5 ps, cooled it to 1400 K in 9 ps and then to 100 K, and relaxed it. r²SCAN at 500 eV (PAW, Γ point, dipole correction) then relaxed it for up to 12 steps, towards 0.12 eV/Å. Atoms tagged 0 stayed where the potentials put them, and those tagged 2 moved as one body. The undoped stacks' and crystalline oxides' values were calculated beforehand in the DFT code, with the same PAW files. A threshold shift is the vacuum step of a blank, which is the same stack with a layer of HfO₂, less this stack's.", "check_against_measurements": "This method missed its check: for six elements, differences between mean shifts were 0.32 V off, where 0.25 was allowed and predicting no change gives 0.44. That supports a large change's direction, and not its size. The other quantities are unchecked. No measured shift was compared for Ba. No measured shift was compared for Ga.", "limits": "There is no silicon channel, gate metal or fixed charge, and the layer was put at the interface by hand. The potentials have no explicit long-range electrostatics. PET-MAD's energies favour large dipoles more than r²SCAN's do, so it probably exaggerates differences between layers. The slab's free faces can set its gap. The melt's height is fixed by an assumed volume for each oxide, which the added thickness mostly repeats.", "note": "This is one small glass. Its step scatters from glass to glass by 0.6 to 1.2 V, depending on the layer, so only the mean of many is a prediction. A state's shares are as the DFT code divides it among the atoms, and another division would give other shares.", "zero_of_the_shifts": "The blank only adds HfO₂ to HfO₂, which should shift nothing, yet its vacuum step lies 0.26 ± 0.05 V from that of the stack with no layer, for an unknown cause. So the zero of these shifts is unsure by about that much, and those from the blank were mostly more negative than the measured ones.", "threshold_shift_of_all_cells_V": {"mean": -0.695, "standard_error": 0.082, "cells": 128, "mean_from_the_stack_with_no_layer": -0.43}, "r2SCAN": {"vacuum_step_hafnia_less_silica_eV": -0.881, "slab_gap_eV": 4.014, "highest_filled_state_shares": {"Si": 0.0, "O": 0.94, "Hf": 0.01, "Ba": 0.03, "Ga": 0.02}, "lowest_empty_state_shares": {"Si": 0.01, "O": 0.42, "Hf": 0.56, "Ba": 0.01, "Ga": 0.01}, "threshold_shift_V": -0.96, "largest_force_left_eV_per_angstrom": 0.074, "dopants": {"Ba": {"effective_coordination_number": 6.61, "oxygen_bond_angstrom": 2.741, "share_of_its_oxygens_on_Si": 0.54, "share_of_its_oxygens_on_Hf": 0.5}, "Ga": {"effective_coordination_number": 3.86, "oxygen_bond_angstrom": 1.852, "share_of_its_oxygens_on_Si": 0.53, "share_of_its_oxygens_on_Hf": 0.4}}, "Si_O_Si_bridges": 42, "oxygens_on_one_Si": 12, "O_O_bonds": 0}, "structure_from_the_learned_potentials": {"cell_angstrom": [10.5, 10.5, 29.0], "elements": "Si O O O O Si Si O O O Si O Si O O Si Si O Si Si O O O O O O O Si O O Si O O O O O O O Si O Si Si O O Si O Si O O O O Si O O O O Si O O O Si O O Si O O Si O O Si Si Si O O O O Hf O O Hf Hf O O O O O Hf O O O O O Hf O O O Hf O O O O O O Hf O O Hf Hf Hf O O O O O Hf O O Hf Hf Hf O O Hf O O Hf O O O O Hf Hf O O Hf O Hf O Hf Hf O Hf Hf O O Ba Ga O O O Ba Ga O O O O Ga O Ga O Ba Ba", "tags": "111110100100100011010101010011010011110010011010100100100001111001011011112111211211121112121122212211112122121221111112222221212122112222122222111111111111111111", "positions_angstrom": [[9.782, 4.069, 13.688], [6.422, 8.072, 12.395], [2.135, 6.503, 12.154], [8.093, 10.447, 12.604], [8.517, 4.158, 12.695], [1.683, 9.349, 5.874], [9.172, 6.983, 9.598], [3.358, 4.165, 8.47], [4.925, 0.256, 5.632], [8.795, 8.342, 10.441], [9.61, 0.079, 6.058], [5.833, 0.377, 8.098], [3.048, 2.398, 11.499], [0.012, 7.313, 8.75], [5.95, 8.423, 5.302], [5.747, 9.278, 8.368], [8.28, 2.246, 9.971], [2.896, 4.026, 11.796], [7.364, 8.308, 6.146], [6.87, 0.946, 12.36], [2.105, 6.207, 7.717], [0.55, 4.663, 12.813], [8.967, 1.576, 5.88], [9.866, 0.03, 15.008], [4.511, 8.769, 7.423], [5.71, 8.873, 9.901], [7.072, 8.589, 7.73], [4.584, 9.181, 5.829], [7.088, 1.684, 10.905], [1.474, 1.884, 11.618], [1.116, 0.447, 8.179], [10.01, 2.526, 14.016], [8.209, 4.13, 6.57], [3.106, 8.949, 5.151], [6.895, 5.695, 11.494], [4.664, 6.141, 12.578], [8.245, 3.834, 10.142], [5.553, 10.466, 12.046], [8.014, 2.541, 6.802], [8.266, 6.064, 8.471], [6.27, 6.491, 12.758], [0.682, 6.831, 7.346], [0.907, 7.991, 6.267], [0.2, 10.306, 12.22], [5.445, 8.996, 11.467], [1.533, 2.036, 8.164], [9.248, 9.037, 15.143], [8.243, 2.182, 8.374], [1.408, 5.091, 10.043], [2.145, 10.183, 7.186], [6.48, 2.259, 6.394], [0.488, 0.794, 10.942], [10.131, 0.107, 7.616], [10.202, 5.732, 6.69], [6.556, 1.775, 13.693], [7.892, 6.78, 5.977], [8.597, 5.654, 6.921], [3.987, 2.076, 7.204], [8.492, 9.428, 5.739], [9.435, 5.954, 10.855], [1.613, 5.012, 11.659], [3.664, 6.391, 10.0], [9.66, 1.542, 10.447], [5.31, 1.259, 6.836], [0.48, 10.253, 5.18], [3.465, 2.093, 9.933], [3.064, 2.584, 8.402], [1.165, 10.469, 9.729], [3.918, 8.454, 11.701], [2.675, 5.5, 9.037], [3.606, 6.87, 11.565], [8.285, 4.907, 11.3], [1.918, 1.098, 14.772], [7.082, 4.091, 16.393], [1.943, 9.182, 22.035], [3.288, 8.383, 15.316], [7.124, 8.741, 17.618], [3.608, 5.762, 16.466], [8.942, 9.182, 22.034], [1.854, 1.161, 19.736], [2.014, 6.693, 19.697], [3.694, 8.856, 23.848], [10.262, 8.354, 16.261], [5.238, 7.993, 17.858], [3.654, 7.787, 20.064], [1.939, 1.21, 21.834], [0.28, 3.94, 18.635], [0.204, 5.283, 20.269], [10.5, 2.304, 19.758], [5.442, 3.931, 22.034], [5.238, 2.899, 18.741], [8.943, 3.934, 22.037], [5.334, 6.838, 19.708], [8.967, 9.97, 18.179], [3.692, 1.163, 23.788], [0.192, 6.416, 23.799], [3.694, 10.295, 22.317], [6.729, 6.011, 14.2], [7.193, 6.414, 23.793], [1.944, 3.934, 22.032], [10.489, 7.656, 19.377], [7.171, 0.086, 20.26], [1.753, 5.266, 18.196], [5.572, 1.023, 19.376], [0.195, 3.604, 23.847], [7.29, 7.767, 19.506], [5.442, 7.71, 23.424], [0.192, 10.297, 22.318], [6.975, 4.073, 18.427], [7.191, 3.604, 23.849], [7.817, 2.226, 18.755], [0.192, 8.858, 23.847], [8.94, 1.21, 21.837], [3.724, 0.405, 20.016], [3.677, 4.372, 17.988], [2.112, 7.934, 17.93], [9.505, 5.06, 14.938], [8.958, 0.875, 19.687], [8.869, 6.439, 19.715], [8.942, 7.71, 23.425], [8.944, 6.462, 21.84], [3.694, 6.414, 23.796], [5.442, 2.459, 23.423], [5.44, 1.209, 21.838], [0.192, 1.164, 23.79], [1.836, 1.945, 16.573], [7.191, 8.856, 23.848], [3.596, 5.248, 20.059], [5.44, 6.457, 21.84], [6.053, 0.085, 17.72], [8.943, 2.459, 23.423], [1.942, 7.711, 23.428], [0.309, 10.302, 20.119], [7.18, 5.218, 20.209], [0.193, 5.049, 22.325], [5.444, 9.181, 22.032], [3.694, 5.048, 22.323], [7.193, 1.163, 23.795], [0.409, 9.088, 18.032], [7.193, 5.046, 22.322], [1.941, 6.462, 21.843], [1.943, 2.459, 23.42], [7.194, 10.297, 22.321], [3.692, 3.605, 23.848], [9.426, 8.189, 13.744], [4.917, 3.815, 14.3], [9.094, 9.034, 12.128], [7.739, 9.288, 15.702], [0.219, 2.981, 16.828], [3.924, 1.898, 12.691], [8.056, 1.597, 15.954], [7.861, 5.647, 15.699], [8.982, 4.864, 18.39], [5.439, 5.407, 18.286], [7.861, 6.933, 16.978], [3.492, 3.013, 16.363], [0.387, 0.923, 13.806], [2.282, 2.786, 18.646], [3.728, 7.6, 16.871], [1.55, 0.331, 17.819], [1.385, 6.624, 15.101], [4.265, 10.442, 14.464]]}, "structure_after_r2SCAN": {"cell_angstrom": [10.5, 10.5, 29.0], "elements": "Si O O O O Si Si O O O Si O Si O O Si Si O Si Si O O O O O O O Si O O Si O O O O O O O Si O Si Si O O Si O Si O O O O Si O O O O Si O O O Si O O Si O O Si O O Si Si Si O O O O Hf O O Hf Hf O O O O O Hf O O O O O Hf O O O Hf O O O O O O Hf O O Hf Hf Hf O O O O O Hf O O Hf Hf Hf O O Hf O O Hf O O O O Hf Hf O O Hf O Hf O Hf Hf O Hf Hf O O Ba Ga O O O Ba Ga O O O O Ga O Ga O Ba Ba", "tags": "111110100100100011010101010011010011110010011010100100100001111001011011112111211211121112121122212211112122121221111112222221212122112222122222111111111111111111", "positions_angstrom": [[9.735, 3.822, 13.569], [6.366, 8.034, 12.376], [2.112, 6.36, 12.153], [8.035, 10.386, 12.514], [8.46, 4.11, 12.637], [1.683, 9.349, 5.874], [9.151, 6.976, 9.56], [3.358, 4.165, 8.47], [4.925, 0.256, 5.632], [8.652, 8.339, 10.279], [9.61, 0.079, 6.058], [5.833, 0.377, 8.098], [3.017, 2.27, 11.467], [0.012, 7.313, 8.75], [5.95, 8.423, 5.302], [5.747, 9.278, 8.368], [8.295, 2.248, 9.957], [2.881, 3.905, 11.749], [7.364, 8.308, 6.146], [6.816, 0.889, 12.247], [2.105, 6.207, 7.717], [0.515, 4.455, 12.721], [8.967, 1.576, 5.88], [9.706, -0.331, 14.84], [4.511, 8.769, 7.423], [5.652, 8.783, 9.868], [7.072, 8.589, 7.73], [4.584, 9.181, 5.829], [7.068, 1.683, 10.836], [1.451, 1.756, 11.558], [1.116, 0.447, 8.179], [9.88, 2.244, 13.735], [8.209, 4.13, 6.57], [3.106, 8.949, 5.151], [6.886, 5.69, 11.446], [4.664, 6.076, 12.555], [8.313, 3.836, 10.116], [5.51, 10.421, 11.922], [8.014, 2.541, 6.802], [8.266, 6.064, 8.471], [6.267, 6.446, 12.743], [0.682, 6.831, 7.346], [0.907, 7.991, 6.267], [0.107, 10.115, 12.047], [5.382, 8.928, 11.428], [1.533, 2.036, 8.164], [9.116, 8.655, 14.898], [8.243, 2.182, 8.374], [1.394, 5.038, 10.005], [2.145, 10.183, 7.186], [6.48, 2.259, 6.394], [0.456, 0.697, 10.877], [10.131, 0.107, 7.616], [10.202, 5.732, 6.69], [6.5, 1.706, 13.574], [7.892, 6.78, 5.977], [8.597, 5.654, 6.921], [3.987, 2.076, 7.204], [8.492, 9.428, 5.739], [9.424, 5.991, 10.854], [1.597, 4.882, 11.61], [3.644, 6.372, 10.014], [9.654, 1.493, 10.4], [5.31, 1.259, 6.836], [0.48, 10.253, 5.18], [3.473, 2.034, 9.901], [3.064, 2.584, 8.402], [1.18, 10.391, 9.684], [3.858, 8.398, 11.708], [2.675, 5.5, 9.037], [3.572, 6.805, 11.592], [8.284, 4.917, 11.268], [1.81, 0.624, 14.478], [6.963, 3.755, 16.062], [1.8, 8.632, 21.597], [3.306, 8.063, 15.009], [7.021, 8.405, 17.431], [3.545, 5.362, 16.104], [8.798, 8.632, 21.596], [1.73, 0.685, 19.332], [1.854, 6.179, 19.277], [3.55, 8.306, 23.41], [10.141, 7.923, 15.948], [5.188, 7.545, 17.518], [3.505, 7.255, 19.639], [1.796, 0.66, 21.396], [0.157, 3.448, 18.232], [0.068, 4.777, 19.826], [10.362, 1.807, 19.353], [5.299, 3.381, 21.596], [5.059, 2.436, 18.345], [8.8, 3.384, 21.599], [5.224, 6.366, 19.335], [8.861, 9.559, 17.798], [3.549, 0.613, 23.35], [0.048, 5.865, 23.36], [3.551, 9.745, 21.879], [6.766, 5.95, 14.165], [7.05, 5.864, 23.355], [1.8, 3.384, 21.594], [10.373, 7.165, 19.006], [7.025, -0.477, 19.796], [1.599, 4.796, 17.725], [5.438, 0.581, 19.007], [0.052, 3.054, 23.409], [7.127, 7.331, 19.282], [5.299, 7.16, 22.986], [0.048, 9.747, 21.88], [6.8, 3.593, 18.077], [7.048, 3.054, 23.411], [7.577, 1.726, 18.446], [0.048, 8.308, 23.409], [8.797, 0.66, 21.399], [3.595, -0.081, 19.593], [3.538, 3.92, 17.61], [1.986, 7.468, 17.521], [9.518, 4.738, 14.888], [8.818, 0.418, 19.305], [8.704, 5.969, 19.176], [8.798, 7.16, 22.986], [8.8, 5.912, 21.402], [3.551, 5.864, 23.358], [5.299, 1.909, 22.985], [5.297, 0.659, 21.399], [0.049, 0.614, 23.352], [1.751, 1.482, 16.245], [7.047, 8.305, 23.41], [3.411, 4.709, 19.648], [5.297, 5.907, 21.402], [5.862, -0.328, 17.312], [8.799, 1.909, 22.985], [1.798, 7.161, 22.989], [0.187, 9.802, 19.69], [7.056, 4.728, 19.781], [0.05, 4.499, 21.886], [5.3, 8.631, 21.594], [3.55, 4.498, 21.884], [7.05, 0.613, 23.356], [0.318, 8.636, 17.717], [7.05, 4.496, 21.884], [1.798, 5.912, 21.405], [1.799, 1.909, 22.982], [7.05, 9.747, 21.882], [3.549, 3.055, 23.409], [9.281, 7.927, 13.446], [4.861, 3.707, 14.12], [8.966, 8.948, 11.961], [7.601, 8.758, 15.475], [0.084, 2.423, 16.455], [3.877, 1.75, 12.653], [7.913, 1.235, 15.682], [7.868, 5.327, 15.61], [8.842, 4.267, 17.985], [5.299, 4.946, 17.918], [7.953, 6.489, 17.052], [3.395, 2.57, 16.0], [0.21, 0.612, 13.661], [2.151, 2.328, 18.279], [3.685, 7.201, 16.526], [1.488, -0.157, 17.444], [1.32, 6.287, 14.895], [4.276, 10.227, 14.402]]}, "run_times": ["melt and quench of 2 cells with the learned potential PET-MAD, 64 runs (162 atoms): 2,363 to 5,085 s each on 4 vCPUs (AMD EPYC, Intel Xeon).", "r²SCAN relaxation, 128 runs (162 atoms): 105 to 721 s each on 16 vCPUs (AMD EPYC, Intel Xeon).", "HSE06 single point, 4 runs (162 atoms): 420 to 1,134 s each on 16 vCPUs (AMD EPYC, Intel Xeon)."]}